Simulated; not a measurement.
{"formula": "RhPd5", "space_group": "P4/mmm", "property": "relaxed structure and formation energy", "method": {"name": "r²SCAN", "program": "dft", "known_error": "On alloys and other crystals with few anions or none in our tests, it missed measured formation enthalpies by 0.05 eV per atom and volumes by 1.5% on average. Its competing phases and elements may have used any of our builds. Put on one zero, their energies agreed within 0.13 meV per atom in nine of ten, but about one magnetic run in fifty ended in another state."}, "notes": ["A learned potential took the relaxation's first steps, and DFT finished it. No distortion of lower symmetry was looked for, except any that an order of spins or orbitals brings, so the crystal may be unstable against one.", "The hull is built from a list of measured and predicted phases of these elements, in the same method. Most of those were relaxed by a learned potential and then loosely by DFT, which in a few left the potential's cell as it was.", "In our tests the cohesive energies of 22 transition metals missed by 0.4 eV per atom on average, and a compound carries its elements' errors in proportion.", "The states at the Fermi level are averaged over about 0.1 eV.", "A label such as Pd1 counts that element's sites, in the structure's order.", "The formation energy is relative to fcc Rh and fcc Pd (ferromagnetic in r²SCAN, unlike the real metal; the moments lower that metal by about 10 meV per Pd atom).", "Our list of phases has no other structure of this formula, so none was compared.", "The calculation leaves out spin–orbit coupling, which is strong on Rh, and can change or remove the moments, and with them the order and any gap.", "r²SCAN can give a metal moments that are too large, or that the real one lacks, and can choose the wrong order."], "values": {"formation_energy_eV_per_atom": 0.023, "energy_above_hull_meV_per_atom": 23, "cohesive_energy_eV_per_atom": 4.3, "band_gap_eV": 0.0, "states_at_fermi_level_per_eV_per_atom": 1.13, "unenhanced_sommerfeld_coefficient_mJ_per_K2_per_mol_of_atoms": 2.66, "density_g_per_cm3": 11.84, "volume_Å3_per_atom": 14.84, "magnetic_order": "ferromagnetic", "kind_of_order_is_decided_in_this_method": true, "net_moment_μB_per_formula_unit": 3.41, "dimensions_of_bonding": 3, "is_polar": false, "nearest_neighbours_Å": {"Rh–Pd": 2.73, "Pd–Pd": 2.74}, "neighbours": {"Rh": "8 Pd at 2.73 Å and 4 Rh at 2.74 Å [cuboctahedron]", "Pd1": "12 Pd (4 at 2.74 and 8 at 2.77 Å) [cuboctahedron]", "Pd2": "12 Pd (4 at 2.74, 4 at 2.77 and 4 at 2.79 Å) [cuboctahedron]", "Pd3": "4 Rh at 2.73 Å and 8 Pd (4 at 2.74 and 4 at 2.79 Å) [cuboctahedron]"}, "lowest_mixture_of_other_formulas": [{"formula": "Pd", "share_of_atoms": 0.833}, {"formula": "Rh", "share_of_atoms": 0.167}], "energy_above_that_mixture_meV_per_atom": 23}, "structure": {"cell": {"a": 2.745, "c": 11.82}, "sites": [["Rh", "1a", 0, 0, 0], ["Pd", "1d", 0.5, 0.5, 0.5], ["Pd", "2g", 0, 0, 0.3323], ["Pd", "2h", 0.5, 0.5, 0.1628]], "relaxed_in": "r²SCAN", "before_relaxation": {"source": "a calculated one from the Alexandria database", "space_group": "P4/mmm", "cell": {"a": 2.777, "c": 11.823}, "sites": [["Rh", "1a", 0, 0, 0], ["Pd", "1d", 0.5, 0.5, 0.5], ["Pd", "2g", 0, 0, 0.3311], ["Pd", "2h", 0.5, 0.5, 0.1622]]}}, "notes_on_the_results": {"notes": ["The relaxed crystal is itself among the listed phases, one from Alexandria."]}, "run_times": {"relaxation_and_ground_state": ["The learned potential PET-MAD, first guess at the structure, which DFT may not use (6 atoms): 18 s on 4 vCPUs (Intel Xeon).", "r²SCAN single point, 12 runs: from 9 s (6 atoms, 512 k-points, spin-polarised, light settings) to 2.1 min (24 atoms, 128 k-points, spin-polarised, light settings) on 4 vCPUs, summing to 7.0 min.", "r²SCAN single point, 4 runs (12 atoms, spin-polarised): from 23 s (648 k-points) to 35 s (256 k-points, light settings) on 16 vCPUs (AMD EPYC), summing to 1.8 min.", "r²SCAN relaxation (6 atoms, 400 k-points, spin-polarised, 6 steps): 31 s on 4 vCPUs (Intel Xeon 6975P-C).", "r²SCAN relaxation (12 atoms, 648 k-points, spin-polarised, 4 steps): 4 s on one H100 GPU.", "r²SCAN single point, 3 runs (12 atoms, 256 k-points, spin-polarised, light settings): 79 to 87 s each on 16 vCPUs (AMD EPYC), summing to 4.1 min.", "r²SCAN single point (12 atoms, 256 k-points, spin-polarised, light settings): 5.4 min on 4 vCPUs (AMD EPYC).", "r²SCAN single point with band energies (6 atoms, 1,296 k-points, bands at 241 k-points, spin-polarised): 74 s on 4 vCPUs (Intel Xeon Platinum 8488C).", "Together these used 2.6 vCPU-hours and 4 s of an H100."]}}